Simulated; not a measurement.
{"formula": "La2MnPd3Sn4", "space_group": "P-4m2", "property": "Bader charges", "method": {"name": "r²SCAN, with Bader's analysis of the density", "program": "our DFT code", "known_error": "In our tests on over 100 crystals, our DFT code's and VASP's mean charges of an element differed by 0.01 e in the median, and by about 0.3 e at most, in perchlorates, where our DFT code's match a calculation with all the electrons."}, "notes": ["Sites are numbered by element in the order of the structure's list, and are given only where an element's atoms differ by 0.05 e or more.", "A Bader charge is not an oxidation state: in a salt it's usually smaller, and in an alloy it also counts how the atoms share the space.", "Our own script averages the atoms' charges, and gives any maximum of the density on a bond between two like atoms of a non-metal or metalloid to those atoms.", "Electrons between the atoms, as in an electride, count as an atom's unless the density has a maximum there.", "The values leave out spin–orbit coupling.", "The remaining notes are on the crystal's structure and ground state.", "r²SCAN can give a metal moments that are too large, or that the real one lacks, and can choose the wrong order."], "structure": {"cell": {"a": 4.532, "c": 11.19}, "sites": [["La", "2g", 0, 0.5, 0.2479], ["Mn", "1a", 0, 0, 0], ["Pd", "1b", 0.5, 0.5, 0], ["Pd", "2g", 0, 0.5, 0.6294], ["Sn", "1c", 0.5, 0.5, 0.5], ["Sn", "1d", 0, 0, 0.5], ["Sn", "2g", 0, 0.5, 0.8651]], "relaxed_in": "r²SCAN", "starting_structure": "a calculated one from the Alexandria database"}, "values": {"mean_charges_e": {"La": 1.58, "Mn": 0.43, "Pd": -0.99, "Sn": -0.15}, "charges_of_unlike_sites_e": {"Pd1": -0.89, "Pd2": -1.05, "Sn1": 0.17, "Sn2": 0.17, "Sn3": -0.48}, "mean_basin_volumes_Å3": {"La": 23.7, "Mn": 16.2, "Pd": 23.1, "Sn": 24.2}}, "ground_state": {"method": "r²SCAN", "program": "our DFT code", "energy_above_hull_meV_per_atom": 11, "magnetic_order": "antiferromagnetic"}, "run_times": {"this_property": ["Our DFT code, r²SCAN single point with Bader charges (20 atoms, 256 k-points, spin-polarised): 96 s on 16 vCPUs (AMD EPYC)."]}}